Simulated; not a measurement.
{"formula": "Hf3Ge2", "space_group": "P4/mbm", "property": "vacancy", "of": {"defect": "Hf vacancy", "site": ["Hf", "2a", 0, 0, 0], "charge": 0}, "method": {"name": "r²SCAN supercell, relaxed in a fixed cell", "program": "dft", "known_error": "In 25 pure metals the vacancy's energy was 0.3 eV from the measured one on average and up to 1.1 eV off; no alloy or metallic compound was checked, and of magnetic compounds only two oxides, whose O vacancies were 0.3 and 0.9 eV too high."}, "notes": ["It is in a supercell of 60 atoms that repeats every 10.1 Å.", "Its cell was run without spin, so no moment was looked for.", "In the compound the chemical potential of Hf is at most its element's, and wherever it is lower, the vacancy costs less by as much.", "An element's sites are numbered in the order in which the structure lists them.", "The values leave out spin–orbit coupling."], "structure": {"cell": {"a": 7.115, "c": 3.703}, "sites": [["Hf", "2a", 0, 0, 0], ["Hf", "4h", 0.1698, 0.6698, 0.5], ["Ge", "4g", 0.3692, 0.8692, 0]], "relaxed_in": "r²SCAN", "starting_structure": "a calculated one from the Materials Project"}, "values": {"formation_energy_with_its_atom_put_in_its_element_eV": 3.15, "the_same_with_no_atom_moved_eV": 3.41, "element_as": "hcp Hf (space group P6_3/mmc)", "change_of_net_moment_muB": null}, "ground_state": {"method": "r²SCAN", "program": "dft", "energy_above_hull_meV_per_atom": 0, "magnetic_order": "none"}, "notes_on_the_results": {"notes": ["Of the sites that DFT relaxed, the cheapest is Hf1.", "Relaxing moves the nearest atoms: 4 Ge by 0.01 Å inwards on average; 8 Hf by 0.02 Å inwards on average.", "A learned potential (PET-OMat) gave DFT its first guesses, and found no other low minimum by pushing the atoms around this vacancy. Also relaxed: Hf2, 0.21 eV higher (its largest move is Ge's 0.13 Å). That comparison is only on the relaxation's coarser k-points."]}, "run_times": {"this_property": ["The learned potential PET-OMat, relaxations of a supercell with a vacancy (59 atoms, 2 defect positions): 45 s on 16 vCPUs (AMD EPYC).", "r²SCAN relaxation in a fixed cell, 3 runs (3×3×3 k-mesh): from 51 s (60 atoms, 4 steps) to 2.4 min (59 atoms, 5 steps) on 16 vCPUs (AMD EPYC), summing to 4.4 min.", "r²SCAN single point, 2 runs (10 atoms): 11 s (162 k-points) and 26 s (768 k-points) on 4 vCPUs (AMD EPYC).", "r²SCAN single point, 3 runs (59 atoms): from 36 s (3×3×3 k-mesh) to 2.5 min (128 k-points) on 16 vCPUs (AMD EPYC), summing to 4.5 min.", "Together these used 2.6 vCPU-hours.", "Its runs, timed or not, include those on the perfect crystal, but not any shared ones behind its element's energy."]}}